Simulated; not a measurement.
{"formula": "VCrRu", "space_group": "Amm2", "property": "Mössbauer parameters", "of": {"nucleus": "99Ru"}, "method": {"name": "r²SCAN", "program": "dft", "known_error": "In our tests its isomer shifts missed 11 measured ones by 0.06 mm/s on average, of a range of 1.9."}, "notes": ["The parameters are for atoms at rest. Velocities are for the γ ray of 89.4 keV. The coupling is eQVzz, for the excited level's tabulated quadrupole moment Q of +231 mb (Stone, IAEA, INDC(NDS)-0833, 2021). A site's number counts its element's sites in the structure's order.", "The hyperfine field rests on the calculated magnetic order, leaves out its orbital and dipolar parts, which can be as large, and isn't given as a value. In our tests on two oxides, with parallel spins, it was 0.9 and 2.9 times the measured one.", "The isomer shift is against Ru metal, from the density at the nucleus by a straight line that is fitted to the measured shifts of 11 sites. Four of those are complex ions, which we calculated in salts of our own choice. We haven't compared this nucleus's calculated couplings with measured ones.", "The gradients are those of the magnetic state, whose order, uneven filling of the orbitals or slight distortion can give a site a gradient or an asymmetry that the structure's symmetry forbids.", "Where the asymmetry is near 1, the signs and Vzz's axis say little.", "The remaining notes are on the crystal's structure and ground state.", "r²SCAN puts the magnetic metals Cr, Fe and Co too low in energy beside many of their compounds, so one that has been made can seem unstable, most of all where that element is among its competing phases.", "r²SCAN can give a metal moments that are too large, or that the real one lacks, and can choose the wrong order."], "caution": "Some of these results are doubtful; see the notes after them.", "structure": {"cell": {"a": 2.959, "b": 4.218, "c": 12.681}, "sites": [["V", "2a", 0, 0, 0], ["V", "2a", 0, 0, 0.3339], ["Cr", "2a", 0, 0, 0.6564], ["Cr", "2b", 0.5, 0, 0.4992], ["Ru", "2b", 0.5, 0, 0.1722], ["Ru", "2b", 0.5, 0, 0.8354]], "relaxed_in": "r²SCAN", "starting_structure": "a calculated one from the Alexandria database"}, "values": {"sites": {"Ru1": {"isomer_shift_mm_per_s": 0.08, "quadrupole_coupling_mm_per_s": 0.1, "Vzz_1e21_V_per_m2": 1.34, "asymmetry": 0.99, "contact_hyperfine_field_T": null}, "Ru2": {"isomer_shift_mm_per_s": 0.1, "quadrupole_coupling_mm_per_s": 0.08, "Vzz_1e21_V_per_m2": 0.98, "asymmetry": 0.86, "Vzz_axis": "along a", "contact_hyperfine_field_T": null}}, "mean_isomer_shift_mm_per_s": 0.09}, "ground_state": {"method": "r²SCAN", "program": "dft", "energy_above_hull_meV_per_atom": 57, "magnetic_order": "ferrimagnetic"}, "notes_on_the_results": {"notes": ["At Ru1 the asymmetry is so near 1 that the quadrupole coupling and Vzz have no sign.", "At Ru1 the calculation gives a contact hyperfine field of −12.1 T, counted as positive along the crystal's net spin moment.", "At Ru2 the calculation gives a contact hyperfine field of −5.9 T, counted as positive along the crystal's net spin moment.", "By Löwdin's projections, Ru1's d orbitals hold 7.37 electrons, and dxy + dx²−y² − (dxz + dyz)/2 − dz² is +0.04, with z along the axis of Vzz; Ru2's d orbitals hold 7.35 electrons, and dxy + dx²−y² − (dxz + dyz)/2 − dz² is 0.00, with z along the axis of Vzz. These counts move charge from anions to cations, so they compare only between sites with like neighbours, and to about 0.03 electron. A positive imbalance makes Vzz more positive, but uneven p orbitals, which aren't counted, often outweigh it."]}, "run_times": {"this_property": ["r²SCAN single point with electric field gradients, 2 runs (6 atoms, spin-polarised): 87 s (2,250 k-points) and 2.7 min (5,100 k-points) on 16 vCPUs (AMD EPYC).", "r²SCAN single point (6 atoms, 1,080 k-points, spin-polarised): 3.0 min on 4 vCPUs (AMD EPYC).", "Together these used 79 vCPU-minutes."]}}